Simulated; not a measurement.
{"formula": "BaPdCu2", "space_group": "R3m", "property": "orbital make-up of the electronic states", "method": {"name": "r²SCAN, with Löwdin's projections of the states", "program": "our DFT code", "known_error": "In our tests on 61 crystals, our DFT code and VASP agreed within 0.05 eV on a centre and 1 point on a share nine times in ten, but another choice of orbitals often changes a share by 10 to 60% of itself, and typically moves a centre by 0.1 eV, or by 0.3 for an early metal's d and 0.7 for a metal's p."}, "notes": ["Our DFT code projects the states on free atoms' orbitals, made orthogonal by Löwdin's method, and our own script averages over energy, so counts and shares are approximate.", "A shell's centre is the mean energy of the middle 80% of its filled states, over all its element's atoms, and its marks are the means around their 10% and 90% points. Its count includes its share of the bonds, so a formally empty shell has one too.", "Energies are from the Fermi level, and states are counted down to −12 eV, or −17 for Ba 5p. A shell may have gaps between its marks, so its centre is a mean and needn't be a level. Weight in a distant band can pull a mark far out, and the centre too.", "Densities of states are of both spins, and are converged to about 5%, except beside narrow peaks and in dips. Those at the Fermi level are averaged over about 0.1 eV, so beside a steep edge they take in its tail.", "The empty d shell of Ba is projected on for the shares, and not for the counts.", "The d shell of Ba is wide enough to take in part of the neighbours' states, so its weight at the Fermi level can be too high.", "These states are calculated without spin–orbit coupling, which would split Ba 5p."], "caution": "Some of these results are doubtful; see the notes after them.", "structure": {"cell": {"a": 4.34, "c": 16.319}, "sites": [["Ba", "3a", 0, 0, 0], ["Pd", "3a", 0, 0, 0.1902], ["Cu", "3a", 0, 0, 0.4983], ["Cu", "3a", 0, 0, 0.8142]], "relaxed_in": "r²SCAN", "starting_structure": "a calculated one from the Alexandria database"}, "values": {"filled_shells": {"Ba 5p": {"electrons_per_atom": 6.0, "centre_eV": -13.98, "lower_mark_eV": -14.2, "upper_mark_eV": -13.8}, "Pd 4d": {"electrons_per_atom": 9.6, "centre_eV": -2.98, "lower_mark_eV": -4.4, "upper_mark_eV": -1.5}, "Cu 3d": {"electrons_per_atom": 9.8, "centre_eV": -2.72, "lower_mark_eV": -3.9, "upper_mark_eV": -1.7}}, "states_at_the_fermi_level_per_eV_per_atom": 0.44, "mean_states_per_eV_per_atom_in_ranges_from_the_fermi_level": {"−1.5 to 0 eV": 0.52, "−0.3 to 0 eV": 0.44, "0 to 0.3 eV": 0.43, "0 to 1.5 eV": 0.54}, "shares_at_the_fermi_level_percent": {"Ba 5d": 33, "Cu 3d": 13, "Pd 4d": 11, "the rest": 42}, "states_at_the_fermi_level_per_eV_per_atom_of_its_element": {"Ba 5d": 0.59, "Pd 4d": 0.2, "Cu 3d": 0.12}}, "ground_state": {"method": "r²SCAN", "program": "our DFT code", "energy_above_hull_meV_per_atom": 59, "magnetic_order": "none"}, "notes_on_the_results": {"notes": ["Within 1.5 eV of the Fermi level the density of states, per eV and atom and averaged over about 0.1 eV, is highest (0.92) at the lower end of that range. Within 1.5 eV of the Fermi level it is lowest (0.36) at −0.65 eV.", "The rest of the states lies in shells that aren't named, such as most elements' outer s, or in no orbital, as between the atoms. At the Fermi level it is so large that the named shells are a poor description. Most metals' empty p shells aren't projected on, so their neighbours' counts and shares take in part of that weight."]}, "run_times": {"this_property": ["Our DFT code, r²SCAN single point with density of states, 2 runs (4 atoms, 10×10×10 k-mesh, 18×18×18 k-mesh for the density of states): 21 to 22 s each on 16 vCPUs (AMD EPYC).", "Of these, the runs added for the analysis of the shells (methods run: r²SCAN) used 5.6 vCPU-minutes.", "Of these, the runs added for the analysis of the Fermi level (methods run: r²SCAN) used 5.9 vCPU-minutes.", "A calculation may also rest on runs that weren't added for it."]}}